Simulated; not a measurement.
{"formula": "MnCrI4", "space_group": "C2/m", "property": "relaxed structure and formation energy", "method": {"name": "r²SCAN+U+rVV10 (U = 1.7 eV on Mn and 1 eV on Cr)", "program": "our DFT code", "known_error": "On oxides and halides with a U in our tests, it missed measured formation enthalpies by 0.03 eV per atom and volumes by 2% on average. Its competing phases and elements may have used any of our builds. Put on one zero, their energies agreed within 0.13 meV per atom in nine of ten, but about one magnetic run in fifty ended in another state."}, "notes": ["A learned potential took the relaxation's first steps, and DFT finished it. No distortion of lower symmetry was looked for, except any that an order of spins or orbitals brings, so the crystal may be unstable against one.", "The values with spin–orbit coupling rest on a further run, with no atom moved and the spins started along c. All the others leave it out. In our tests on six compounds, our DFT code and VASP differed by 0.01 eV per atom on average in the coupling's effect on the formation energy.", "The hull is built from a list of measured and predicted phases of these elements, in the same method. Most of those were relaxed by a learned potential and then loosely by DFT, which in a few left the potential's cell as it was.", "The energies of the metals with a U, and of O₂, F₂ and Cl₂, each have a shift that is fitted to measured formation enthalpies.", "A label such as I1 counts that element's sites, in the structure's order.", "The formation energy is relative to Mn's fitted energy, Cr's fitted energy and solid I₂.", "Our list of phases has no other structure of this formula, so none was compared.", "In our tests on five chlorides and bromides, the gap in r²SCAN with a U was up to 1.5 eV too narrow.", "r²SCAN+U+rVV10 can choose the wrong magnetic order, or give one to a crystal that really has none."], "caution": "Some of these results are doubtful; see the notes after them.", "structure": {"cell": {"a": 15.481, "b": 4.199, "c": 7.016, "beta": 118.48}, "sites": [["Mn", "2a", 0, 0, 0], ["Cr", "2d", 0, 0.5, 0.5], ["I", "4i", 0.123, 0, 0.4563], ["I", "4i", 0.3803, 0, 0.0557]], "relaxed_in": "r²SCAN+U+rVV10 (U = 1.7 eV on Mn and 1 eV on Cr)", "before_relaxation": {"source": "a calculated one from the Alexandria database", "space_group": "C2/m", "cell": {"a": 16.486, "b": 4.147, "c": 7.129, "beta": 114.54}, "sites": [["Mn", "2a", 0, 0, 0], ["Cr", "2d", 0, 0.5, 0.5], ["I", "4i", 0.1085, 0, 0.4379], ["I", "4i", 0.3906, 0, 0.0665]]}}, "values": {"formation_energy_eV_per_atom": -0.693, "energy_above_hull_meV_per_atom": 16, "band_gap_eV": 0.35, "gap_is_direct": false, "least_direct_gap_eV": 0.51, "density_g_per_cm3": 5.09, "volume_Å3_per_atom": 33.41, "magnetic_order": "ferrimagnetic", "kind_of_order_is_decided_in_this_method": false, "net_moment_μB_per_formula_unit": 1.0, "formation_energy_with_spin_orbit_eV_per_atom": -0.675, "band_gap_with_spin_orbit_eV": 0.35, "dimensions_of_bonding": 2, "is_polar": false, "nearest_neighbours_Å": {"Cr–I": 2.76, "Mn–I": 2.84}, "neighbours": {"Mn": "6 I (2 at 2.84 and 4 at 2.95 Å) [MnI₆ octahedron]", "Cr": "6 I (2 at 2.76 and 4 at 2.95 Å) [CrI₆ octahedron]", "I1": "1 Mn at 2.84 Å and 2 Cr at 2.95 Å", "I2": "1 Cr at 2.76 Å and 2 Mn at 2.95 Å"}, "lowest_mixture_of_other_formulas": [{"formula": "CrI2", "space_group": "C2/m", "share_of_atoms": 0.5, "formation_energy_eV_per_atom": -0.569, "structure_is_from": "the Materials Project"}, {"formula": "MnI2", "space_group": "P-3m1", "share_of_atoms": 0.5, "formation_energy_eV_per_atom": -0.848, "structure_is_from": "the Materials Project"}], "energy_above_that_mixture_meV_per_atom": 16}, "notes_on_the_results": {"notes": ["Through its 6 I, Mn shares edges with 2 Mn and 4 Cr. Through its 6 I, Cr shares edges with 4 Mn and 2 Cr.", "The strongest bonds, judged by their lengths, form layers, and the shortest contact between those is I–I at 4.19 Å.", "The magnetic order is undecided, since the lowest states are too close to rank with confidence.", "The gap depends on the order: in r²SCAN+U+rVV10 and on the same k-points, another state, with opposed spins and no net moment, has a gap that is 0.14 eV wider.", "Occupations of the d shells' natural orbitals, out of 1 for each spin, with U = 1 eV on Cr and 1.7 eV on Mn: Mn, majority 1.00 × 5 and minority 0.12, 0.10, 0.03 × 2, 0.02; Cr, majority 0.99 × 4, 0.38 and minority 0.16, 0.10, 0.03 × 3.", "The electrons with a U may settle in several states, and this is the lowest that a search found in this cell.", "The band gap is indirect, from the zone-boundary point k = (1, 0, −0.5) to the zone-boundary point k = (0, 0, 0.5). Both edges of the gap belong to the minority spin. The least direct gap within one spin lies at the zone-boundary point k = (0, 0, 0.5). Here k is in the reciprocal axes of the conventional cell."]}, "run_times": {"relaxation_and_ground_state": ["The learned potential PET-OMat, first guess at the structure, which DFT may not use (6 atoms): 9 s on 4 vCPUs (AMD EPYC).", "Our DFT code, r²SCAN+U+rVV10 single point, 16 runs (spin-polarised): from 11 s (6 atoms, 24 k-points, light settings) to 25 s (6 atoms, 48 k-points) on 4 vCPUs (Intel Xeon), summing to 4.8 min.", "Our DFT code, r²SCAN+U+rVV10 single point, 11 runs (spin-polarised): from 8 s (12 atoms, 32 k-points, light settings) to 38 s (24 atoms, 24 k-points, light settings) on 16 vCPUs (Intel Xeon), summing to 2.8 min.", "Our DFT code, r²SCAN+U+rVV10 search for the lowest filling of the orbitals, 2 runs (6 atoms, spin-polarised, light settings): 23 s (16 k-points) and 44 s (15 k-points) on 4 vCPUs (Intel Xeon).", "Our DFT code, r²SCAN+U+rVV10 relaxation, 5 runs (spin-polarised): from 13 s (6 atoms, 192 k-points, 2 steps) to 3.5 min (24 atoms, 48 k-points, 5 steps) on 16 vCPUs (Intel Xeon), summing to 5.0 min.", "Our DFT code, r²SCAN+U+rVV10 single point with band energies, 2 runs (6 atoms, 192 k-points, spin-polarised): 15 s (bands at 11 k-points) and 24 s (bands at 180 k-points) on 16 vCPUs (Intel Xeon).", "Our DFT code, r²SCAN+U+rVV10 single point with band energies (6 atoms, 60 k-points, bands at 15 k-points, spin-polarised): 24 s on 4 vCPUs (Intel Xeon).", "Our DFT code, r²SCAN+U+rVV10+SOC single point with band energies (6 atoms, 60 k-points, bands at 15 k-points): 21 s on 16 vCPUs (Intel Xeon).", "Together these used 2.8 vCPU-hours."]}}